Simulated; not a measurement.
{"formula": "Ag2CdGeS4", "space_group": "Pmn2_1", "property": "point defect", "of": {"defect": "Cd on Ge's site"}, "method": {"name": "r²SCAN supercell at one k-point, searched from several starting structures in PBEsol, corrected for its size, and set against HSE06's band edges", "program": "VASP 6.6.1, with our DFT code for the band edges and the permittivity, and pydefect 0.10.1 for the correction", "known_error": "This sort of defect wasn't checked systematically, but donors' levels deeper than 0.1 eV were 0.4 eV from measured ones on average, and anion vacancies' 0.6 eV; formation energies were 0.5 eV off for Schottky and Frenkel pairs, nearly all in halides, and a like calculation of neutral oxygen vacancies was 0.8 eV off."}, "notes": ["Charges from +4 to −2 were calculated, in a supercell of 48 atoms whose images lie 9.7 Å apart. There, at one mean-value k-point, away from Γ, VASP relaxed 20 defect structures with PBEsol, and then, with r²SCAN, the best at each charge that the defect held. A relaxation stops, often at its first step in the second functional, once it is predicted to gain under 4 meV more in the first or 8 meV in the second, and that gain is counted. One that runs out of steps may have up to 50 meV left. The size correction (after Kumagai and Oba) uses a static permittivity of 8.6 to 9.6 by axis.", "This Cd has no valence electron left to give once the defect's charge is −2, so at 0 the further holes are on the host's atoms, some of which may have formed a new bond. Only the nearest neighbours are listed, so longer bonds may be left out.", "The remaining notes are on the crystal's structure and ground state.", "r²SCAN puts Cu's and Ag's filled d levels too high, so such a compound's gap is typically 0.6 to 1.1 eV too narrow, and can close."], "caution": "Some of these results are doubtful; see the notes after them.", "structure": {"cell": {"a": 7.79, "b": 7.096, "c": 6.656}, "sites": [["Ag", "4b", 0.242, 0.1725, 0], ["Cd", "2a", 0, 0.3583, 0.4812], ["Ge", "2a", 0, 0.6734, 0.9847], ["S", "2a", 0, 0.3809, 0.8657], ["S", "2a", 0, 0.68, 0.319], ["S", "4b", 0.2317, 0.8308, 0.8778]], "relaxed_in": "r²SCAN", "starting_structure": "a calculated one from the Materials Project"}, "values": {"host_band_gap_eV": 1.76, "stable_charges": null, "transition_levels": [{"charges": "0/-1", "above_valence_band_eV": null, "below_conduction_band_eV": null}, {"charges": "-1/-2", "above_valence_band_eV": null, "below_conduction_band_eV": null}], "formation_energy_with_fermi_level_at_valence_band_top_eV": {"0": null, "-1": null, "-2": 3.59}, "formation_energy_with_fermi_level_in_mid_gap_eV": null, "growth_for_these_energies": {"favours_the_defect": "most", "chemical_potentials_from_elements_at_0_K_eV": {"Cd": -1.62, "Ge": -1.46}, "in_equilibrium_with": ["solid CdS from the Materials Project", "solid AgS₂ (structure by analogy)", "solid Ag₈GeS₆ from the Materials Project"]}, "opposite_growth": {"chemical_potentials_from_elements_at_0_K_eV": {"Cd": -1.15, "Ge": 0.0}, "in_equilibrium_with": ["elemental Ag", "solid GeS₂ from the Materials Project"], "adds_to_formation_energy_eV": 0.99}, "unpaired_electrons": {"0": null, "-1": 1, "-2": 0}}, "ground_state": {"method": "r²SCAN", "program": "our DFT code", "energy_above_hull_meV_per_atom": 0, "magnetic_order": "none"}, "notes_on_the_results": {"notes": ["Aligned by the mean electrostatic potential, HSE06's valence-band top lies 0.47 eV below r²SCAN's, and its conduction-band bottom 0.22 eV above r²SCAN's, whose gap is 1.07 eV with the supercell's settings. Unless it is said below, a deep level stays put while those edges move, so its depth changes by that edge's shift.", "It isn't clear whether one of its orbitals shifts with a band edge from r²SCAN to HSE06, which leaves its donor level unsettled.", "At a charge of −2, it has 4 S at 2.51 Å, where Ge had 4 S at 2.23 Å. At a charge of −1, with one unpaired electron and 51% of the atoms' spin on three S and four Ag, it has 4 S at 2.51 Å, where Ge had 4 S at 2.23 Å. At a charge of 0, it has 4 S at 2.38 to 2.68 Å, where Ge had 4 S at 2.23 Å, and lies 0.9 Å off the site, and 2 S atoms have moved 0.7 to 0.9 Å off their sites. At a charge of +1, with one unpaired electron and 45% of the atoms' spin on two S and two Ag, it has 4 S at 2.41 to 2.67 Å, where Ge had 4 S at 2.23 Å, and lies 0.8 Å off the site, and 2 S atoms have moved 0.8 to 0.9 Å off their sites.", "The following capture's numbers are only for information, and aren't settled, since the energy of one of its two charges isn't. At a charge of −2 the defect can capture a hole from the valence-band top, which frees 1.05 eV. The atoms then move, by 1.4 amu^½ Å in mass-weighted distance, and give 0.10 eV to phonons, so the emission peaks at 0.95 eV. Of that relaxation, 0.06 eV is the correction for the cell's size, mostly for the ions' polarisation beyond it. The motion and its forces are only those within the cell. They relax too little within the cell for the phonons' energy to be told from noise, but by a classical estimate the band is 0.17 eV wide at half its height at 300 K. As it came, that energy is 29 meV, for a Huang–Rhys factor of 3.4, which is only for information. The two states' parabolas cross 2.3 eV up, which is the classical barrier to capture without light. Any error in HSE06's gap passes into these energies.", "At a charge of −2 at least one starting structure didn't settle, or rearranged the whole cell, and is left out.", "This method gives each carrier all of its band edge's move from r²SCAN to HSE06, or none of it, though a carrier may really take a part. Carriers that several atoms near the defect share are given none, which may leave the calculated state too low at a charge of +1 and −1. Carriers in a wide orbital are given all of it, which raises the calculated state by 1.9 eV at a charge of +4, 1.4 eV at +3 and 0.9 eV at +2, and may be too much. So the energy at a charge of +4, +3, +2, +1 or −1 turns on that, and isn't settled. That leaves the list of stable charges and the levels (+1/0), (0/−1) and (−1/−2) unsettled.", "These further numbers aren't settled. At a charge of −1 the search for a trapped hole found one that is bound by 0.91 eV, but only 22% of it lies on its leading atom. The distortion that traps the hole costs 0.14 eV, so that its light would peak at 0.71 eV.", "The energy at a charge of +1 turns on whether one of its orbitals shifts with a band edge from r²SCAN to HSE06, so neither that nor its levels are settled. Whether a charge more positive than 0 is stable isn't known, since that turns on an energy that this method can't give.", "These numbers aren't settled, and are only for information. In mid-gap the formation energy came out at 1.66 eV.", "Another form of this crystal is 3 meV per atom lower, so this one may be unstable to a distortion that this supercell can't hold.", "With two or more holes, this defect may have a lower structure than the search found, since the atoms around it can then bond or move in more ways than were tried. So the values that this is likeliest to change aren't given, and the others are for the structures that were found."]}, "run_times": {"this_property": ["Our DFT code, r²SCAN single point (16 atoms, 36 k-points): 12 s on 4 vCPUs (AMD EPYC).", "Our DFT code, HSE06 single point (16 atoms, 54 k-points): 1.9 min on 16 vCPUs (AMD EPYC).", "Our DFT code, r²SCAN single point with band energies (16 atoms, 54 k-points, bands at 4 k-points): 22 s on 4 vCPUs (AMD EPYC).", "Our DFT code, r²SCAN DFPT Γ-point phonons, permittivity and Born charges with their ground state (16 atoms, 72 k-points, 294-point k-mesh for the density and further k-points of its own for the field's response): 6.5 min on 16 vCPUs (Intel Xeon).", "pydefect, finite-size charge corrections, 31 runs: 2 to 3 s each on 4 vCPUs, summing to 68 s.", "Its runs, timed or not, include those on the perfect crystal, and any on an element, but not those behind its hull of competing phases."]}}